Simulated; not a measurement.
{"material": "amorphous Mg₀.₈Sc₀.₂O₁.₁ on Si", "family": "amorphous insulators on silicon, germanium and other cubic channels", "design": {"channel": "Si", "host": "Mg", "guest": "Sc", "share": 0.2, "nitrogen": 0}, "what": "one periodic stack of amorphous Mg₀.₈Sc₀.₂O₁.₁ and Si(001), with two interfaces", "formula": "Mg56Sc14O93Si88", "method": "A stack is periodic, with two abrupt interfaces on Si(001), and has no native oxide, interlayer, hydrogen or fixed charge. The insulator has just enough extra anions to take the electrons of the faces' cut bonds. The insulator was melted and quenched between the faces by the learned potential PET-MAD, with every mass set to 25 u, under restraints that keep the channel whole, its back bonds free of anions, the anions apart and the film unpolarised. Then r²SCAN relaxed it for up to about eight steps at one k-point, with the channel's inner planes held, and lined up the two sides by the potentials at their atoms. The insulator's edges are medians over 6 cells of the glass alone, which PET-MAD quenched and r²SCAN relaxed. They are from PBE0 with 1/ε∞ of exact exchange, in one snapshot of PET-MAD's zero-point and 300 K vibrations. The channel's edges are HSE06's at r²SCAN's lattice, with the valence edge raised as spin–orbit coupling raises r²SCAN's. The code is our DFT code, but for the channel's lattice and spin–orbit shift and the glass's ε∞, which are VASP's.", "check_against_measurements": {"summary": "This method failed its check, against internal photoemission from one group on 12 channels and photoemission from seven groups on silicon. Between channels, a change in the insulator's conduction edge over the channel's valence edge was 0.68 eV off (root mean square), where 0.5 was allowed and predicting no change gives 0.70. A change of insulator was 0.69 eV off for electrons, against 0.64, and 0.87 for holes, against 0.92. Without silica, both were about twice as far off as predicting no change. Against internal photoemission, the conduction edges of insulators other than silica lay 0.5 eV too low on silicon, on average, and 0.5 eV too high on germanium. Barriers for holes were 0.7 eV too high on average, and Al₂O₃'s and HfO₂'s on silicon 0.9 to 2.3 eV too high. Nine of the alloy channels weren't compared, SiGe among them. The channel's gap, which the barrier for electrons subtracts, is unchecked, as are the density, the permittivity and the bonds.", "properties": {}}, "caveats": ["The potential feels no long-range field, and it sets where the ions near the interface end up, and so the interface's dipole. Melting eight pairs again in r²SCAN moved their mean barriers by up to 0.7 eV, and the standard errors leave that out.", "A stack has a gap if r²SCAN gives it over 0.3 eV at its one k-point. The others are averaged in, and the mean is unsound if they are the majority.", "By our own rule, a cell is partly crystallised if its cations' strongest Bragg peak is over half a perfect crystal's. Glassy ones have 0.15 to 0.4 of it, and some lie between.", "The hybrid's gaps of these glasses can miss those of real films by about 2 eV either way. Silica's is 9.9 eV against a measured 8.9 (Afanas'ev and Stesmans, 2000)."], "against_photoemission": "This very pair wasn't compared. In the check's MgO on Si, the insulator's conduction edge over the channel's valence edge is 0.80 eV below one group's measured value, and the barrier for holes is 0.31 eV above what follows from that group's gap of the insulator. This design may miss by another amount.", "this_stack": {"electron_barrier_ev": 1.659, "hole_barrier_ev": 3.053, "r2scan_gap_at_one_k_point_ev": 1.162}, "mean_of_all_stacks": {"electron_barrier_ev": 1.585, "hole_barrier_ev": 3.127, "percent_with_a_gap": 90.0}, "partly_crystallised": false, "strongest_bragg_peak_of_the_cations": 0.217, "mean_atom_of_the_channel_faces": {"bonds_to_insulator_anions": 2.0, "bonds_to_insulator_cations": 0.125, "bonds_along_the_face": 0.0, "share_with_under_four_bonds": 0.0}, "largest_force_left_ev_angstrom": 0.09, "quench_ps": 13.8, "structure_from_learned_potential": {"lattice_angstrom": [[10.88, 0.0, 0.0], [0.0, 10.88, 0.0], [0.0, 0.0, 32.389]], "sites_fractional": [["Si", 0.0249, 0.006, 0.4136], ["Si", 0.214, 0.2266, 0.4271], ["Si", 0.9808, 0.471, 0.4238], ["Si", 0.2638, 0.768, 0.4158], ["Si", 0.4753, 0.9687, 0.4209], ["Si", 0.772, 0.2634, 0.4243], ["Si", 0.5199, 0.5176, 0.424], ["Si", 0.7432, 0.7194, 0.4199], ["Si", 0.1209, 0.3671, 0.3804], ["Si", 0.3721, 0.1273, 0.3838], ["Si", 0.1337, 0.8751, 0.3712], ["Si", 0.3773, 0.6193, 0.3796], ["Si", 0.628, 0.3737, 0.3818], ["Si", 0.8756, 0.124, 0.3793], ["Si", 0.6284, 0.8692, 0.3806], ["Si", 0.8793, 0.6129, 0.3777], ["Si", 0.9976, 0.2488, 0.336], ["Si", 0.2577, 0.0082, 0.3347], ["Si", 0.9989, 0.7465, 0.3354], ["Si", 0.2481, 0.4962, 0.3381], ["Si", 0.4995, 0.2493, 0.3394], ["Si", 0.7484, 0.9987, 0.3376], ["Si", 0.5006, 0.7475, 0.3368], ["Si", 0.7481, 0.4954, 0.336], ["Si", 0.125, 0.125, 0.2939], ["Si", 0.375, 0.375, 0.2939], ["Si", 0.125, 0.625, 0.2939], ["Si", 0.375, 0.875, 0.2939], ["Si", 0.625, 0.125, 0.2939], ["Si", 0.875, 0.375, 0.2939], ["Si", 0.625, 0.625, 0.2939], ["Si", 0.875, 0.875, 0.2939], ["Si", 0.0, 0.0, 0.2519], ["Si", 0.25, 0.25, 0.2519], ["Si", 0.0, 0.5, 0.2519], ["Si", 0.25, 0.75, 0.2519], ["Si", 0.5, 0.0, 0.2519], ["Si", 0.75, 0.25, 0.2519], ["Si", 0.5, 0.5, 0.2519], ["Si", 0.75, 0.75, 0.2519], ["Si", 0.125, 0.375, 0.2099], ["Si", 0.375, 0.125, 0.2099], ["Si", 0.125, 0.875, 0.2099], ["Si", 0.375, 0.625, 0.2099], ["Si", 0.625, 0.375, 0.2099], ["Si", 0.875, 0.125, 0.2099], ["Si", 0.625, 0.875, 0.2099], ["Si", 0.875, 0.625, 0.2099], ["Si", 0.0, 0.25, 0.168], ["Si", 0.25, 0.0, 0.168], ["Si", 0.0, 0.75, 0.168], ["Si", 0.25, 0.5, 0.168], ["Si", 0.5, 0.25, 0.168], ["Si", 0.75, 0.0, 0.168], ["Si", 0.5, 0.75, 0.168], ["Si", 0.75, 0.5, 0.168], ["Si", 0.125, 0.125, 0.126], ["Si", 0.375, 0.375, 0.126], ["Si", 0.125, 0.625, 0.126], ["Si", 0.375, 0.875, 0.126], ["Si", 0.625, 0.125, 0.126], ["Si", 0.875, 0.375, 0.126], ["Si", 0.625, 0.625, 0.126], ["Si", 0.875, 0.875, 0.126], ["Si", 0.0013, 0.0037, 0.0829], ["Si", 0.251, 0.2452, 0.0845], ["Si", 0.9964, 0.507, 0.0848], ["Si", 0.2461, 0.7528, 0.0823], ["Si", 0.5008, 0.0029, 0.0827], ["Si", 0.7435, 0.2554, 0.0825], ["Si", 0.4977, 0.506, 0.0826], ["Si", 0.7495, 0.7504, 0.0833], ["Si", 0.1198, 0.3732, 0.0474], ["Si", 0.3778, 0.1293, 0.0392], ["Si", 0.1288, 0.8851, 0.0386], ["Si", 0.3714, 0.6298, 0.0391], ["Si", 0.6243, 0.3888, 0.0383], ["Si", 0.8719, 0.1292, 0.0419], ["Si", 0.6272, 0.8766, 0.0409], ["Si", 0.8814, 0.6368, 0.04], ["Si", 0.9802, 0.2748, 0.0028], ["Si", 0.282, 0.9814, 0.9956], ["Si", 0.9806, 0.7875, 0.9966], ["Si", 0.2477, 0.4821, 0.004], ["Si", 0.4706, 0.2875, 0.9989], ["Si", 0.7647, 0.9916, 0.9994], ["Si", 0.4895, 0.7693, 0.9978], ["Si", 0.7783, 0.4953, 0.9978], ["O", 0.7159, 0.476, 0.5208], ["Sc", 0.3918, 0.2892, 0.5803], ["O", 0.0065, 0.1317, 0.5252], ["O", 0.6261, 0.6194, 0.7769], ["Sc", 0.5492, 0.7064, 0.8254], ["Mg", 0.0117, 0.5803, 0.6371], ["O", 0.379, 0.9296, 0.7512], ["O", 0.1606, 0.7266, 0.7779], ["O", 0.6062, 0.5989, 0.8743], ["O", 0.033, 0.7421, 0.9529], ["Mg", 0.7182, 0.2834, 0.6191], ["O", 0.0214, 0.1538, 0.616], ["O", 0.8773, 0.3677, 0.4423], ["Mg", 0.0026, 0.7239, 0.4675], ["Mg", 0.7801, 0.8888, 0.8383], ["O", 0.4445, 0.4595, 0.6759], ["O", 0.2247, 0.9762, 0.6368], ["O", 0.5233, 0.0034, 0.4663], ["O", 0.849, 0.3086, 0.5688], ["Mg", 0.5759, 0.7861, 0.6521], ["O", 0.584, 0.905, 0.7025], ["Mg", 0.171, 0.2064, 0.5253], ["O", 0.3624, 0.5989, 0.7395], ["O", 0.6303, 0.6529, 0.6943], ["Mg", 0.3784, 0.3468, 0.919], ["Mg", 0.2383, 0.4981, 0.586], ["O", 0.0428, 0.2383, 0.9589], ["O", 0.2625, 0.3371, 0.6232], ["O", 0.288, 0.136, 0.5698], ["Mg", 0.5265, 0.5235, 0.7305], ["Mg", 0.3534, 0.1921, 0.8495], ["Mg", 0.2156, 0.5424, 0.7683], ["O", 0.5646, 0.3414, 0.7397], ["Mg", 0.1112, 0.3063, 0.8444], ["Sc", 0.5294, 0.496, 0.624], ["O", 0.3753, 0.658, 0.8341], ["Mg", 0.1677, 0.6489, 0.9239], ["O", 0.2835, 0.7776, 0.9085], ["O", 0.7239, 0.298, 0.8979], ["Sc", 0.9692, 0.964, 0.5097], ["O", 0.7167, 0.0517, 0.9562], ["Mg", 0.9649, 0.502, 0.7299], ["O", 0.7222, 0.0526, 0.8637], ["Mg", 0.2059, 0.1642, 0.6301], ["Sc", 0.4301, 0.6792, 0.9029], ["Mg", 0.8846, 0.7987, 0.6729], ["Mg", 0.9642, 0.7716, 0.5745], ["O", 0.4661, 0.6683, 0.6218], ["Mg", 0.1167, 0.1146, 0.9229], ["O", 0.3171, 0.7887, 0.6843], ["O", 0.0025, 0.9976, 0.8957], ["Sc", 0.9812, 0.7572, 0.7767], ["Mg", 0.488, 0.2862, 0.6861], ["O", 0.6063, 0.0, 0.5439], ["Mg", 0.1181, 0.3794, 0.9277], ["O", 0.8528, 0.8273, 0.7351], ["O", 0.8135, 0.7292, 0.4648], ["O", 0.4423, 0.1247, 0.7016], ["O", 0.1585, 0.5145, 0.9655], ["O", 0.526, 0.2449, 0.5381], ["O", 0.473, 0.4683, 0.4674], ["O", 0.1214, 0.1065, 0.4349], ["O", 0.7326, 0.0966, 0.6089], ["Mg", 0.7996, 0.2236, 0.847], ["O", 0.4588, 0.0897, 0.888], ["O", 0.1964, 0.5889, 0.6402], ["O", 0.4391, 0.4698, 0.5692], ["Mg", 0.2223, 0.7607, 0.5148], ["O", 0.5301, 0.269, 0.6228], ["Mg", 0.825, 0.9895, 0.9125], ["Mg", 0.6999, 0.6877, 0.919], ["Mg", 0.3374, 0.9686, 0.5867], ["O", 0.0232, 0.8082, 0.6314], ["O", 0.502, 0.8401, 0.872], ["Mg", 0.6864, 0.637, 0.4971], ["Mg", 0.1765, 0.3962, 0.6727], ["O", 0.0916, 0.0369, 0.7652], ["O", 0.5457, 0.7147, 0.9549], ["O", 0.1273, 0.4273, 0.7322], ["Mg", 0.5414, 0.4162, 0.5194], ["O", 0.8075, 0.814, 0.8931], ["Mg", 0.8881, 0.1218, 0.5748], ["Mg", 0.3086, 0.7707, 0.744], ["O", 0.2583, 0.6024, 0.5369], ["O", 0.9369, 0.2168, 0.7375], ["O", 0.1735, 0.4634, 0.8216], ["Mg", 0.4261, 0.6715, 0.5595], ["Mg", 0.1952, 0.7807, 0.6426], ["Mg", 0.6208, 0.4164, 0.8661], ["O", 0.0361, 0.5339, 0.4653], ["Sc", 0.0595, 0.0339, 0.8307], ["Sc", 0.1166, 0.2272, 0.7496], ["O", 0.9252, 0.5859, 0.7909], ["O", 0.4759, 0.1172, 0.8021], ["O", 0.2197, 0.1995, 0.8063], ["Mg", 0.0393, 0.9846, 0.6384], ["O", 0.705, 0.3509, 0.8151], ["Mg", 0.7145, 0.9216, 0.5836], ["Mg", 0.7649, 0.5375, 0.6797], ["O", 0.9128, 0.0133, 0.6821], ["Mg", 0.5614, 0.1065, 0.5899], ["O", 0.0815, 0.6951, 0.8682], ["O", 0.711, 0.4685, 0.6258], ["Mg", 0.849, 0.4002, 0.922], ["Mg", 0.3533, 0.6156, 0.6751], ["Mg", 0.0217, 0.3316, 0.5901], ["Mg", 0.5389, 0.2895, 0.7956], ["Mg", 0.743, 0.271, 0.7327], ["Sc", 0.9546, 0.2266, 0.6733], ["Mg", 0.2841, 0.0333, 0.7862], ["O", 0.9729, 0.1935, 0.8353], ["Sc", 0.5505, 0.9979, 0.8439], ["O", 0.9237, 0.6257, 0.6869], ["O", 0.9354, 0.5997, 0.5834], ["O", 0.3505, 0.3796, 0.986], ["Mg", 0.6148, 0.1589, 0.9179], ["Mg", 0.5079, 0.881, 0.5146], ["Mg", 0.9891, 0.8134, 0.8991], ["O", 0.3723, 0.8621, 0.4321], ["Mg", 0.5965, 0.1262, 0.5008], ["O", 0.7268, 0.2169, 0.4702], ["Mg", 0.1842, 0.4729, 0.4997], ["O", 0.7218, 0.0814, 0.741], ["Mg", 0.8014, 0.4939, 0.5744], ["O", 0.7659, 0.2277, 0.6737], ["O", 0.6292, 0.6236, 0.4355], ["O", 0.8784, 0.9342, 0.5617], ["Mg", 0.7593, 0.4979, 0.7838], ["O", 0.3314, 0.5198, 0.9069], ["O", 0.8717, 0.8908, 0.9832], ["O", 0.5087, 0.261, 0.9516], ["O", 0.051, 0.8038, 0.5221], ["O", 0.2263, 0.2907, 0.4723], ["O", 0.391, 0.8794, 0.9865], ["O", 0.5754, 0.7231, 0.5303], ["O", 0.8769, 0.379, 0.9858], ["O", 0.4856, 0.967, 0.6244], ["O", 0.9327, 0.907, 0.8099], ["Sc", 0.6697, 0.7788, 0.7399], ["O", 0.0025, 0.3945, 0.6477], ["Mg", 0.5352, 0.037, 0.7472], ["O", 0.1859, 0.7304, 0.4559], ["O", 0.7409, 0.8547, 0.6394], ["O", 0.2378, 0.9598, 0.8431], ["Mg", 0.3424, 0.9463, 0.9004], ["Sc", 0.721, 0.0326, 0.6712], ["O", 0.1466, 0.2102, 0.689], ["Mg", 0.3315, 0.4881, 0.8473], ["O", 0.2218, 0.2611, 0.8951], ["O", 0.9949, 0.4253, 0.8872], ["Mg", 0.8204, 0.333, 0.5073], ["Sc", 0.3897, 0.9653, 0.6806], ["O", 0.2448, 0.0244, 0.9495], ["O", 0.7603, 0.5426, 0.9504], ["Sc", 0.9025, 0.0269, 0.7458], ["Mg", 0.0252, 0.5472, 0.8425], ["O", 0.9685, 0.9178, 0.4493], ["O", 0.6378, 0.8632, 0.8008], ["O", 0.3503, 0.8462, 0.5442], ["O", 0.1472, 0.3728, 0.5495], ["O", 0.453, 0.351, 0.8509], ["Mg", 0.2281, 0.7698, 0.8415], ["O", 0.8002, 0.4416, 0.7291]]}, "structure_after_r2scan": {"lattice_angstrom": [[10.88, 0.0, 0.0], [0.0, 10.88, 0.0], [0.0, 0.0, 32.389]], "sites_fractional": [["Si", 0.0251, 0.0063, 0.4142], ["Si", 0.213, 0.2277, 0.4267], ["Si", 0.9793, 0.4721, 0.4227], ["Si", 0.2625, 0.767, 0.4148], ["Si", 0.4741, 0.9672, 0.4207], ["Si", 0.7723, 0.2637, 0.4231], ["Si", 0.52, 0.5141, 0.4227], ["Si", 0.7406, 0.7192, 0.4193], ["Si", 0.1206, 0.3676, 0.3802], ["Si", 0.3722, 0.1279, 0.3844], ["Si", 0.1319, 0.8754, 0.3712], ["Si", 0.3762, 0.6175, 0.3795], ["Si", 0.628, 0.3721, 0.3809], ["Si", 0.8756, 0.1225, 0.3794], ["Si", 0.6272, 0.8697, 0.3805], ["Si", 0.8782, 0.6144, 0.3773], ["Si", 0.9972, 0.2482, 0.3359], ["Si", 0.2574, 0.0084, 0.3349], ["Si", 0.9986, 0.7468, 0.3351], ["Si", 0.2475, 0.4958, 0.3375], ["Si", 0.4987, 0.2481, 0.3387], ["Si", 0.7482, 0.9982, 0.3373], ["Si", 0.4999, 0.7466, 0.3367], ["Si", 0.7479, 0.4951, 0.3356], ["Si", 0.125, 0.125, 0.2939], ["Si", 0.375, 0.375, 0.2939], ["Si", 0.125, 0.625, 0.2939], ["Si", 0.375, 0.875, 0.2939], ["Si", 0.625, 0.125, 0.2939], ["Si", 0.875, 0.375, 0.2939], ["Si", 0.625, 0.625, 0.2939], ["Si", 0.875, 0.875, 0.2939], ["Si", 0.0, 0.0, 0.2519], ["Si", 0.25, 0.25, 0.2519], ["Si", 0.0, 0.5, 0.2519], ["Si", 0.25, 0.75, 0.2519], ["Si", 0.5, 0.0, 0.2519], ["Si", 0.75, 0.25, 0.2519], ["Si", 0.5, 0.5, 0.2519], ["Si", 0.75, 0.75, 0.2519], ["Si", 0.125, 0.375, 0.2099], ["Si", 0.375, 0.125, 0.2099], ["Si", 0.125, 0.875, 0.2099], ["Si", 0.375, 0.625, 0.2099], ["Si", 0.625, 0.375, 0.2099], ["Si", 0.875, 0.125, 0.2099], ["Si", 0.625, 0.875, 0.2099], ["Si", 0.875, 0.625, 0.2099], ["Si", 0.0, 0.25, 0.168], ["Si", 0.25, 0.0, 0.168], ["Si", 0.0, 0.75, 0.168], ["Si", 0.25, 0.5, 0.168], ["Si", 0.5, 0.25, 0.168], ["Si", 0.75, 0.0, 0.168], ["Si", 0.5, 0.75, 0.168], ["Si", 0.75, 0.5, 0.168], ["Si", 0.125, 0.125, 0.126], ["Si", 0.375, 0.375, 0.126], ["Si", 0.125, 0.625, 0.126], ["Si", 0.375, 0.875, 0.126], ["Si", 0.625, 0.125, 0.126], ["Si", 0.875, 0.375, 0.126], ["Si", 0.625, 0.625, 0.126], ["Si", 0.875, 0.875, 0.126], ["Si", 0.0018, 0.0026, 0.0831], ["Si", 0.2511, 0.2448, 0.0847], ["Si", 0.9968, 0.5059, 0.0849], ["Si", 0.2466, 0.7519, 0.0824], ["Si", 0.5008, 0.0021, 0.0829], ["Si", 0.7439, 0.2547, 0.0826], ["Si", 0.4975, 0.5052, 0.0826], ["Si", 0.7499, 0.7499, 0.0835], ["Si", 0.119, 0.3712, 0.0474], ["Si", 0.3769, 0.1275, 0.0393], ["Si", 0.1284, 0.8829, 0.0387], ["Si", 0.3703, 0.6279, 0.039], ["Si", 0.6232, 0.3866, 0.0383], ["Si", 0.8713, 0.1271, 0.0421], ["Si", 0.6264, 0.8748, 0.0411], ["Si", 0.8809, 0.6349, 0.04], ["Si", 0.9796, 0.2722, 0.0031], ["Si", 0.2819, 0.9789, 0.9959], ["Si", 0.98, 0.7848, 0.9969], ["Si", 0.247, 0.4793, 0.0041], ["Si", 0.4694, 0.2849, 0.9991], ["Si", 0.7646, 0.9886, 0.9998], ["Si", 0.4886, 0.7676, 0.9981], ["Si", 0.7774, 0.4927, 0.9983], ["O", 0.7134, 0.4699, 0.5201], ["Sc", 0.3873, 0.2793, 0.5802], ["O", 0.9909, 0.1292, 0.5222], ["O", 0.6233, 0.6152, 0.7773], ["Sc", 0.546, 0.7027, 0.8258], ["Mg", 0.0122, 0.5806, 0.6397], ["O", 0.385, 0.918, 0.7553], ["O", 0.1566, 0.7208, 0.777], ["O", 0.6042, 0.5946, 0.8746], ["O", 0.0319, 0.7397, 0.9531], ["Mg", 0.715, 0.2798, 0.6203], ["O", 0.0152, 0.1552, 0.6149], ["O", 0.876, 0.3684, 0.4409], ["Mg", 0.0009, 0.7239, 0.466], ["Mg", 0.7797, 0.8856, 0.8381], ["O", 0.4419, 0.4536, 0.6761], ["O", 0.2103, 0.9672, 0.632], ["O", 0.5225, 0.998, 0.4665], ["O", 0.8429, 0.3081, 0.5692], ["Mg", 0.5806, 0.7707, 0.6524], ["O", 0.5792, 0.9003, 0.6998], ["Mg", 0.1569, 0.2074, 0.5247], ["O", 0.3595, 0.5945, 0.7389], ["O", 0.6292, 0.6467, 0.6956], ["Mg", 0.3775, 0.3403, 0.9185], ["Mg", 0.235, 0.4929, 0.5858], ["O", 0.0401, 0.2351, 0.9588], ["O", 0.2588, 0.3309, 0.6224], ["O", 0.2749, 0.1346, 0.5671], ["Mg", 0.5237, 0.5177, 0.7309], ["Mg", 0.3514, 0.1852, 0.8495], ["Mg", 0.2138, 0.5372, 0.7685], ["O", 0.5605, 0.3345, 0.74], ["Mg", 0.11, 0.301, 0.8439], ["Sc", 0.5238, 0.4847, 0.6235], ["O", 0.3728, 0.6519, 0.8347], ["Mg", 0.1658, 0.6465, 0.9243], ["O", 0.2834, 0.7727, 0.909], ["O", 0.7231, 0.2937, 0.8983], ["Sc", 0.9575, 0.958, 0.5112], ["O", 0.7162, 0.0478, 0.9563], ["Mg", 0.963, 0.4918, 0.7304], ["O", 0.7208, 0.0489, 0.8635], ["Mg", 0.1953, 0.1569, 0.6291], ["Sc", 0.4293, 0.6728, 0.9033], ["Mg", 0.8841, 0.7941, 0.6745], ["Mg", 0.9707, 0.754, 0.5746], ["O", 0.4665, 0.6605, 0.6212], ["Mg", 0.1149, 0.1104, 0.9233], ["O", 0.3177, 0.7878, 0.6838], ["O", 0.0003, 0.9942, 0.8953], ["Sc", 0.9776, 0.7495, 0.7765], ["Mg", 0.4831, 0.2797, 0.6866], ["O", 0.6314, 0.9916, 0.5411], ["Mg", 0.1176, 0.3753, 0.9275], ["O", 0.8473, 0.8234, 0.7357], ["O", 0.8093, 0.7297, 0.4646], ["O", 0.4378, 0.1173, 0.7019], ["O", 0.1572, 0.5108, 0.9655], ["O", 0.5262, 0.2313, 0.5381], ["O", 0.4769, 0.4627, 0.4665], ["O", 0.1219, 0.1069, 0.4348], ["O", 0.7321, 0.0927, 0.6093], ["Mg", 0.7986, 0.2198, 0.8474], ["O", 0.4579, 0.0849, 0.8883], ["O", 0.197, 0.5846, 0.6404], ["O", 0.4341, 0.4591, 0.5679], ["Mg", 0.2214, 0.7591, 0.5138], ["O", 0.5279, 0.2662, 0.6224], ["Mg", 0.823, 0.9855, 0.9123], ["Mg", 0.6986, 0.6844, 0.9193], ["Mg", 0.3261, 0.9681, 0.5838], ["O", 0.0199, 0.7896, 0.6322], ["O", 0.4984, 0.8352, 0.8717], ["Mg", 0.6819, 0.6289, 0.4955], ["Mg", 0.176, 0.3897, 0.6732], ["O", 0.0906, 0.0294, 0.7647], ["O", 0.5445, 0.7129, 0.955], ["O", 0.1264, 0.4193, 0.733], ["Mg", 0.5398, 0.405, 0.5188], ["O", 0.8054, 0.8102, 0.8931], ["Mg", 0.8838, 0.1277, 0.5743], ["Mg", 0.3065, 0.7662, 0.7439], ["O", 0.2546, 0.6007, 0.5371], ["O", 0.9358, 0.208, 0.7373], ["O", 0.1719, 0.4588, 0.8219], ["Mg", 0.4238, 0.6669, 0.5591], ["Mg", 0.1931, 0.7806, 0.643], ["Mg", 0.6191, 0.412, 0.8667], ["O", 0.032, 0.5339, 0.465], ["Sc", 0.0579, 0.0293, 0.8308], ["Sc", 0.1159, 0.2204, 0.7495], ["O", 0.922, 0.5801, 0.792], ["O", 0.4759, 0.1138, 0.8026], ["O", 0.2186, 0.1937, 0.8059], ["Mg", 0.0184, 0.9722, 0.6284], ["O", 0.702, 0.3465, 0.8156], ["Mg", 0.7281, 0.9194, 0.5854], ["Mg", 0.7636, 0.5318, 0.6809], ["O", 0.9116, 0.0051, 0.6804], ["Mg", 0.5659, 0.1013, 0.5863], ["O", 0.0804, 0.6913, 0.8684], ["O", 0.7062, 0.4661, 0.6263], ["Mg", 0.8476, 0.396, 0.9226], ["Mg", 0.3521, 0.6119, 0.675], ["Mg", 0.0125, 0.342, 0.5917], ["Mg", 0.537, 0.2849, 0.7964], ["Mg", 0.7408, 0.2641, 0.733], ["Sc", 0.9544, 0.2189, 0.6734], ["Mg", 0.2821, 0.0256, 0.7862], ["O", 0.9709, 0.1893, 0.834], ["Sc", 0.5487, 0.9929, 0.8439], ["O", 0.9218, 0.6214, 0.6894], ["O", 0.9398, 0.5819, 0.584], ["O", 0.349, 0.3761, 0.9861], ["Mg", 0.6134, 0.1544, 0.9182], ["Mg", 0.515, 0.8762, 0.5155], ["Mg", 0.9871, 0.8095, 0.8991], ["O", 0.3694, 0.8624, 0.4309], ["Mg", 0.603, 0.1199, 0.4991], ["O", 0.7267, 0.2166, 0.4689], ["Mg", 0.1773, 0.4722, 0.5], ["O", 0.7197, 0.0728, 0.7397], ["Mg", 0.7947, 0.4903, 0.5744], ["O", 0.7646, 0.2221, 0.6741], ["O", 0.6275, 0.6222, 0.4342], ["O", 0.9016, 0.934, 0.5707], ["Mg", 0.7567, 0.4935, 0.7843], ["O", 0.3302, 0.5138, 0.9074], ["O", 0.8716, 0.8883, 0.9836], ["O", 0.5079, 0.2571, 0.9518], ["O", 0.0463, 0.7986, 0.5215], ["O", 0.222, 0.2926, 0.4721], ["O", 0.3917, 0.8783, 0.9861], ["O", 0.574, 0.7146, 0.5298], ["O", 0.8758, 0.3762, 0.9865], ["O", 0.475, 0.9756, 0.6202], ["O", 0.9329, 0.9005, 0.8099], ["Sc", 0.6646, 0.7758, 0.7406], ["O", 0.9996, 0.3925, 0.6505], ["Mg", 0.5313, 0.0318, 0.7476], ["O", 0.1846, 0.7286, 0.4551], ["O", 0.7405, 0.8464, 0.6397], ["O", 0.2355, 0.9564, 0.8437], ["Mg", 0.3428, 0.9413, 0.9013], ["Sc", 0.7205, 0.0285, 0.6719], ["O", 0.1453, 0.2042, 0.6887], ["Mg", 0.3287, 0.483, 0.848], ["O", 0.2195, 0.2551, 0.8949], ["O", 0.9927, 0.4206, 0.8876], ["Mg", 0.8227, 0.3303, 0.5066], ["Sc", 0.3956, 0.9604, 0.6773], ["O", 0.2433, 0.0212, 0.9499], ["O", 0.7589, 0.5394, 0.9507], ["Sc", 0.9035, 0.0192, 0.7451], ["Mg", 0.0241, 0.5427, 0.8431], ["O", 0.9693, 0.9188, 0.4505], ["O", 0.6375, 0.8584, 0.8011], ["O", 0.3523, 0.8445, 0.5423], ["O", 0.135, 0.3729, 0.5491], ["O", 0.4507, 0.3458, 0.8518], ["Mg", 0.2277, 0.7661, 0.8422], ["O", 0.7974, 0.4342, 0.73]]}, "definitions": "The barrier for holes is the channel's valence edge less the insulator's, and that for electrons is the insulator's conduction edge less the channel's. By our own rule, the glass's valence edge passes over one filled level for every 20 anions, which in oxides usually puts it 0.2 to 0.7 eV under the highest, and with nitrogen can put it further. Its conduction edge passes over up to as many empty levels that are spread over fewer than ten atoms.", "run_times": ["r²SCAN and HSE06 on the channel's crystal in our DFT code (8 atoms): 26 s on 16 vCPUs (Intel Xeon).", "melt, quench and vibrations of the glass with PET-MAD, 6 runs (126 atoms): 2,825 to 3,053 s each on 4 vCPUs (AMD EPYC).", "r²SCAN relaxation of the glass in our DFT code, 6 runs (126 atoms): 140 to 353 s each on 16 vCPUs (AMD EPYC, Intel Xeon).", "levels of the glass in our DFT code, once with HSE06 and twice with dielectric-dependent PBE0, 6 runs (126 atoms): 405 to 973 s each on 16 vCPUs (AMD EPYC, Intel Xeon).", "melt and quench of the insulator on the channel with PET-MAD, 10 runs (251 atoms): 584 to 1,481 s each on 16 vCPUs (AMD EPYC, Intel Xeon).", "r²SCAN relaxation of the stack in our DFT code, 10 runs (251 atoms): 152 to 411 s each on 16 vCPUs (AMD EPYC, Intel Xeon)."]}